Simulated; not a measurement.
{"material": "amorphous SiO₂/largely crystalline HfO₂ with an oxide layer of 75% Y and 25% Ga", "family": "dipole layers between amorphous silica and largely crystalline hafnia", "design": {"dopant": "Ga", "codopant": "Y", "share": 75}, "added_cations_1e14_per_cm2": {"Ga": 1.81, "Y": 5.44}, "method": "Learned potentials made this structure. NEP89 quenched the two films, and PET-MAD relaxed them, and then, with every mass set to 25 u, melted the middle of the stack at 5000 K, held it at 3200 K for 4.5 ps, cooled it to 1400 K in 9 ps and then to 100 K, and relaxed it. r²SCAN at 500 eV (PAW, Γ point, dipole correction) then relaxed it for up to 12 steps, towards 0.12 eV/Å. Atoms tagged 0 stayed where the potentials put them, and those tagged 2 moved as one body. The undoped stacks' and crystalline oxides' values were calculated beforehand in the DFT code, with the same PAW files. A threshold shift is the vacuum step of a blank, which is the same stack with a layer of HfO₂, less this stack's.", "check_against_measurements": "This method missed its check: for six elements, differences between mean shifts were 0.32 V off, where 0.25 was allowed and predicting no change gives 0.44. That supports a large change's direction, and not its size. The other quantities are unchecked. No measured shift was compared for Ga. Measured with Y alone, in other stacks: −0.14 V for 0.1 nm of its oxide, and −0.22 V for 0.7 nm (Zheng et al., IEEE Transactions on Electron Devices, 2022).", "limits": "There is no silicon channel, gate metal or fixed charge, and the layer was put at the interface by hand. The potentials have no explicit long-range electrostatics. PET-MAD's energies favour large dipoles more than r²SCAN's do, so it probably exaggerates differences between layers. The slab's free faces can set its gap. The melt's height is fixed by an assumed volume for each oxide, which the added thickness mostly repeats.", "note": "This is one small glass. Its step scatters from glass to glass by 0.6 to 1.2 V, depending on the layer, so only the mean of many is a prediction. A state's shares are as the DFT code divides it among the atoms, and another division would give other shares.", "zero_of_the_shifts": "The blank only adds HfO₂ to HfO₂, which should shift nothing, yet its vacuum step lies 0.26 ± 0.05 V from that of the stack with no layer, for an unknown cause. So the zero of these shifts is unsure by about that much, and those from the blank were mostly more negative than the measured ones. This layer's mean shift is negative from the blank and positive from the stack with no layer, so the calculation doesn't show which way it moves a threshold.", "threshold_shift_of_all_cells_V": {"mean": -0.229, "standard_error": 0.067, "cells": 128, "mean_from_the_stack_with_no_layer": 0.036}, "r2SCAN": {"vacuum_step_hafnia_less_silica_eV": -1.111, "slab_gap_eV": 3.73, "highest_filled_state_shares": {"Si": 0.0, "O": 0.95, "Hf": 0.05, "Y": 0.0, "Ga": 0.0}, "lowest_empty_state_shares": {"Si": 0.06, "O": 0.56, "Hf": 0.08, "Y": 0.06, "Ga": 0.25}, "threshold_shift_V": -1.291, "largest_force_left_eV_per_angstrom": 0.073, "dopants": {"Ga": {"effective_coordination_number": 3.65, "oxygen_bond_angstrom": 1.858, "share_of_its_oxygens_on_Si": 0.43, "share_of_its_oxygens_on_Hf": 0.43}, "Y": {"effective_coordination_number": 5.03, "oxygen_bond_angstrom": 2.257, "share_of_its_oxygens_on_Si": 0.23, "share_of_its_oxygens_on_Hf": 0.81}}, "Si_O_Si_bridges": 42, "oxygens_on_one_Si": 12, "O_O_bonds": 0}, "structure_from_the_learned_potentials": {"cell_angstrom": [10.5, 10.5, 29.0], "elements": "Si O O O O O Si Si Si O O Si O O O O Si O Si O O Si Si O O O Si O O Si O O Si Si O Si O Si O O Si Si Si O O O O O Si O O O O O O O O O Si O O O Si O Si O Si O O O Si O Hf Hf Hf O O O O O O O O O O O O Hf Hf Hf O O Hf Hf Hf O Hf Hf O Hf Hf O O O O O Hf O O O Hf Hf O Hf O O O Hf O Hf O O O O O O O O Hf O O O O O O Hf Hf Hf O Hf O O O O Y O Y Y O O Y O O O Ga O O Y O Y O O O Ga", "tags": "11100010111010010101100000010100011110001100100101010010101101101001010122221122211221111112112221212121112211112111221221111222221221212221112211111111111111111111", "positions_angstrom": [[9.815, 6.466, 10.905], [9.007, 5.52, 9.855], [5.509, 9.588, 10.222], [1.648, 9.165, 5.572], [3.771, 7.743, 5.194], [7.476, 1.032, 5.835], [0.88, 2.826, 13.182], [8.667, 5.42, 8.249], [8.487, 10.102, 13.809], [1.078, 1.185, 12.998], [5.886, 4.236, 10.614], [5.131, 8.196, 5.982], [9.9, 10.324, 14.49], [7.151, 5.95, 8.129], [3.136, 3.356, 7.138], [5.647, 6.874, 10.712], [9.757, 3.975, 6.226], [9.654, 8.1, 10.753], [4.71, 3.02, 7.11], [1.614, 3.188, 14.594], [1.898, 4.258, 9.339], [0.182, 9.459, 6.188], [2.316, 7.725, 5.891], [6.136, 0.165, 7.858], [9.752, 8.157, 5.851], [8.655, 4.036, 7.415], [6.038, 0.501, 6.298], [1.062, 8.844, 13.263], [9.465, 2.635, 5.421], [1.926, 4.794, 10.867], [4.958, 1.707, 6.172], [1.26, 6.576, 5.472], [10.224, 6.617, 6.036], [4.751, 8.273, 10.793], [4.504, 2.17, 11.379], [5.472, 2.678, 10.221], [2.655, 9.236, 18.997], [5.891, 5.716, 7.14], [1.317, 1.88, 8.439], [0.708, 3.971, 6.943], [6.551, 0.028, 9.419], [5.072, 5.463, 11.298], [0.189, 0.71, 8.598], [9.818, 6.382, 7.608], [6.968, 2.125, 17.164], [0.458, 9.828, 7.764], [9.933, 0.17, 5.473], [6.656, 1.492, 10.183], [9.016, 1.282, 6.189], [9.832, 3.287, 13.349], [6.062, 6.858, 5.966], [10.334, 0.207, 10.123], [9.345, 1.273, 7.81], [4.539, 5.926, 8.031], [3.522, 7.864, 9.785], [2.402, 7.455, 7.501], [0.886, 6.06, 10.878], [9.585, 5.311, 5.298], [0.911, 10.34, 13.924], [3.432, 5.343, 11.133], [4.741, 8.423, 7.552], [4.223, 8.527, 12.253], [7.671, 0.971, 16.224], [5.104, 2.772, 8.654], [9.177, 9.673, 10.685], [5.697, 9.625, 5.475], [1.774, 3.389, 8.008], [1.509, 3.61, 11.891], [5.662, 4.224, 6.54], [6.398, 2.207, 19.906], [3.788, 7.325, 8.308], [7.982, 9.788, 9.611], [4.488, 4.587, 23.366], [7.988, 9.839, 23.384], [6.238, 1.922, 22.269], [7.988, 0.807, 21.991], [4.961, 8.148, 17.826], [5.831, 4.7, 16.617], [6.24, 8.545, 23.753], [4.489, 3.334, 21.781], [7.992, 8.588, 21.798], [3.634, 5.403, 15.149], [6.878, 3.454, 13.254], [6.236, 5.734, 23.798], [6.235, 0.488, 23.805], [9.779, 2.0, 19.843], [3.733, 10.441, 16.959], [2.59, 3.973, 19.066], [4.42, 8.291, 19.694], [5.631, 4.544, 14.586], [5.031, 10.271, 19.552], [4.488, 0.806, 21.984], [6.605, 0.661, 18.785], [10.109, 0.494, 18.538], [4.488, 9.841, 23.381], [0.988, 0.808, 21.984], [0.988, 4.588, 23.371], [8.057, 7.995, 19.378], [4.49, 8.586, 21.797], [2.037, 9.224, 16.936], [7.987, 4.586, 23.369], [8.207, 10.031, 19.23], [2.738, 0.491, 23.802], [4.349, 4.898, 18.853], [0.2, 8.988, 18.271], [1.485, 0.82, 17.869], [2.74, 7.177, 22.278], [9.735, 3.295, 23.744], [3.269, 8.233, 15.604], [2.6, 2.197, 20.083], [3.307, 0.759, 18.903], [1.099, 7.27, 19.235], [9.741, 8.547, 23.754], [6.007, 3.718, 18.356], [4.931, 10.462, 14.394], [7.671, 5.342, 14.726], [7.989, 6.062, 21.986], [9.737, 1.925, 22.273], [2.232, 3.744, 17.172], [9.74, 7.178, 22.279], [2.74, 5.735, 23.799], [2.864, 7.02, 20.159], [9.668, 7.003, 20.067], [7.994, 7.437, 17.528], [9.152, 0.89, 16.871], [2.739, 3.295, 23.736], [0.984, 3.335, 21.787], [9.739, 0.49, 23.805], [2.738, 1.924, 22.267], [7.988, 3.335, 21.784], [1.88, 7.032, 17.391], [9.738, 5.735, 23.799], [0.99, 6.06, 21.985], [7.655, 4.606, 18.909], [0.989, 8.585, 21.797], [5.094, 9.245, 15.86], [0.988, 9.842, 23.38], [6.239, 7.177, 22.277], [6.237, 3.293, 23.738], [7.907, 7.146, 15.574], [6.283, 7.452, 20.113], [4.337, 2.228, 17.998], [4.49, 6.06, 21.98], [2.738, 8.547, 23.751], [4.322, 6.289, 16.982], [5.8, 7.332, 15.408], [3.072, 1.981, 15.891], [5.625, 1.546, 13.121], [7.634, 0.874, 14.558], [5.156, 5.628, 12.92], [1.432, 5.199, 15.604], [7.865, 8.721, 14.308], [6.748, 10.22, 16.784], [9.3, 6.154, 12.459], [8.458, 4.436, 13.309], [1.776, 0.028, 15.285], [0.925, 5.135, 19.236], [3.466, 7.134, 13.642], [9.945, 6.866, 15.272], [9.352, 4.222, 19.986], [4.698, 2.776, 14.656], [8.601, 10.177, 12.175], [1.545, 6.136, 13.657], [0.109, 7.238, 13.608]]}, "structure_after_r2SCAN": {"cell_angstrom": [10.5, 10.5, 29.0], "elements": "Si O O O O O Si Si Si O O Si O O O O Si O Si O O Si Si O O O Si O O Si O O Si Si O Si O Si O O Si Si Si O O O O O Si O O O O O O O O O Si O O O Si O Si O Si O O O Si O Hf Hf Hf O O O O O O O O O O O O Hf Hf Hf O O Hf Hf Hf O Hf Hf O Hf Hf O O O O O Hf O O O Hf Hf O Hf O O O Hf O Hf O O O O O O O O Hf O O O O O O Hf Hf Hf O Hf O O O O Y O Y Y O O Y O O O Ga O O Y O Y O O O Ga", "tags": "11100010111010010101100000010100011110001100100101010010101101101001010122221122211221111112112221212121112211112111221221111222221221212221112211111111111111111111", "positions_angstrom": [[9.967, 6.429, 10.834], [9.094, 5.481, 9.838], [5.578, 9.631, 10.217], [1.648, 9.165, 5.572], [3.771, 7.743, 5.194], [7.476, 1.032, 5.835], [1.208, 2.706, 13.049], [8.667, 5.42, 8.249], [8.798, 10.044, 13.718], [1.504, 1.087, 12.808], [6.085, 4.254, 10.462], [5.131, 8.196, 5.982], [10.242, 10.41, 14.245], [7.151, 5.95, 8.129], [3.136, 3.356, 7.138], [5.775, 6.913, 10.601], [9.757, 3.975, 6.226], [9.749, 8.05, 10.667], [4.71, 3.02, 7.11], [1.936, 3.066, 14.463], [1.993, 4.284, 9.296], [0.182, 9.459, 6.188], [2.316, 7.725, 5.891], [6.136, 0.165, 7.858], [9.752, 8.157, 5.851], [8.655, 4.036, 7.415], [6.038, 0.501, 6.298], [1.281, 8.73, 13.104], [9.465, 2.635, 5.421], [2.118, 4.81, 10.814], [4.958, 1.707, 6.172], [1.26, 6.576, 5.472], [10.224, 6.617, 6.036], [4.847, 8.284, 10.742], [4.709, 2.223, 11.386], [5.612, 2.695, 10.172], [3.156, 9.11, 18.813], [5.891, 5.716, 7.14], [1.317, 1.88, 8.439], [0.708, 3.971, 6.943], [6.63, 0.02, 9.382], [5.283, 5.465, 11.173], [0.189, 0.71, 8.598], [9.818, 6.382, 7.608], [7.388, 2.042, 17.052], [0.458, 9.828, 7.764], [9.933, 0.17, 5.473], [6.79, 1.495, 10.11], [9.016, 1.282, 6.189], [10.144, 3.111, 13.203], [6.062, 6.858, 5.966], [10.363, 0.196, 10.114], [9.345, 1.273, 7.81], [4.539, 5.926, 8.031], [3.577, 7.884, 9.784], [2.402, 7.455, 7.501], [1.053, 6.064, 10.803], [9.585, 5.311, 5.298], [1.256, 10.244, 13.732], [3.631, 5.361, 11.056], [4.741, 8.423, 7.552], [4.358, 8.505, 12.213], [8.072, 0.892, 16.107], [5.104, 2.772, 8.654], [9.237, 9.606, 10.609], [5.697, 9.625, 5.475], [1.774, 3.389, 8.008], [1.78, 3.582, 11.798], [5.662, 4.224, 6.54], [6.883, 2.112, 19.758], [3.788, 7.325, 8.308], [8.039, 9.725, 9.534], [5.06, 4.492, 23.187], [8.561, 9.744, 23.205], [6.81, 1.828, 22.09], [8.56, 0.712, 21.813], [5.435, 8.007, 17.65], [6.218, 4.575, 16.466], [6.812, 8.45, 23.574], [5.062, 3.239, 21.602], [8.564, 8.494, 21.62], [4.007, 5.257, 15.018], [7.206, 3.352, 13.056], [6.808, 5.639, 23.62], [6.807, 0.393, 23.626], [10.299, 1.911, 19.654], [4.178, 10.337, 16.746], [3.061, 3.799, 18.903], [4.964, 8.184, 19.52], [5.978, 4.421, 14.436], [5.543, 10.163, 19.339], [5.06, 0.712, 21.805], [7.146, 0.555, 18.673], [10.595, 0.399, 18.36], [5.06, 9.746, 23.202], [1.56, 0.713, 21.806], [1.56, 4.493, 23.193], [8.609, 7.904, 19.232], [5.063, 8.491, 21.619], [2.485, 9.112, 16.757], [8.559, 4.492, 23.191], [8.748, 9.932, 19.096], [3.31, 0.396, 23.623], [4.778, 4.78, 18.709], [0.688, 8.892, 18.131], [1.968, 0.714, 17.665], [3.312, 7.082, 22.1], [10.307, 3.2, 23.566], [3.726, 8.114, 15.462], [3.125, 2.031, 19.929], [3.799, 0.62, 18.706], [1.633, 7.168, 19.086], [10.313, 8.452, 23.576], [6.448, 3.622, 18.207], [5.436, 10.29, 14.203], [8.042, 5.164, 14.624], [8.561, 5.967, 21.807], [10.31, 1.83, 22.094], [2.627, 3.63, 17.015], [10.312, 7.083, 22.101], [3.312, 5.64, 23.62], [3.415, 6.919, 19.983], [10.206, 6.885, 19.904], [8.459, 7.325, 17.397], [9.567, 0.803, 16.732], [3.312, 3.2, 23.558], [1.556, 3.24, 21.608], [10.312, 0.395, 23.627], [3.31, 1.829, 22.089], [8.56, 3.24, 21.605], [2.326, 6.912, 17.217], [10.31, 5.64, 23.62], [1.562, 5.965, 21.806], [8.128, 4.491, 18.721], [1.561, 8.49, 21.619], [5.558, 9.119, 15.7], [1.56, 9.747, 23.201], [6.811, 7.082, 22.099], [6.809, 3.198, 23.56], [8.306, 6.98, 15.467], [6.833, 7.368, 19.941], [4.734, 2.162, 17.824], [5.062, 5.965, 21.802], [3.31, 8.452, 23.573], [4.703, 6.165, 16.84], [6.226, 7.184, 15.253], [3.428, 1.88, 15.744], [5.988, 1.432, 12.948], [7.972, 0.816, 14.464], [5.476, 5.558, 12.784], [1.778, 5.065, 15.494], [8.329, 8.637, 14.307], [7.168, 10.136, 16.688], [9.562, 6.074, 12.404], [8.794, 4.288, 13.186], [2.139, -0.136, 15.09], [1.447, 5.027, 19.082], [3.802, 6.99, 13.546], [10.339, 6.669, 15.172], [9.834, 4.148, 19.809], [5.085, 2.638, 14.523], [8.663, 10.091, 12.092], [1.884, 6.009, 13.535], [0.44, 7.099, 13.491]]}, "run_times": ["melt and quench of 2 cells with the learned potential PET-MAD, 64 runs (164 atoms): 2,831 to 5,038 s each on 4 vCPUs (AMD EPYC, Intel Xeon).", "r²SCAN relaxation, 128 runs (164 atoms): 103 to 878 s each on 16 vCPUs (AMD EPYC, Intel Xeon).", "HSE06 single point, 4 runs (164 atoms): 434 to 702 s each on 16 vCPUs (AMD EPYC, Intel Xeon)."]}